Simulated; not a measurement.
{"formula": "CsUO3Br", "space_group": "P2_1/m", "property": "refractive index and optical absorption", "method": {"name": "r²SCAN+rVV10 by independent particles, moved to HSE06's gap, without excitons, local fields, phonons or spin–orbit coupling", "program": "dft", "known_error": "In our tests on 54 crystals with direct gaps over 1.2 eV, it missed the refractive index measured below the gap by 3% on average, while Abbe numbers were about a quarter too high, and absorption near the edge was often only half the measured."}, "notes": ["With an empty 5f shell, the real absorption can begin far under HSE06's gap. UO₃'s begins about 1 eV under it (Wei et al., Chem. Sci. 16, 6744, 2025), and uranyl salts absorb from 2.5 eV (Skrodzki et al., Sci. Rep. 8, 11629, 2018), though our HSE06 gives UO₂F₂ a gap of 5.0 eV. If p, d or f levels of uranium form a band edge, spin–orbit coupling mixes them, which can brighten a weak or forbidden transition, though not one that parity forbids, and can shrink the spread between polarisations. r²SCAN+rVV10 misplaces the f levels of uranium, so the transitions from or to them are unreliable.", "The onsets share the error of HSE06's gap.", "Coordinates of k are in the reciprocal axes of the conventional cell.", "The remaining notes are on the crystal's structure and ground state.", "Where empty 5f levels set the gap, that in r²SCAN+rVV10 can be far narrower than a hybrid functional's, and we haven't tested it against measurement.", "With spin–orbit coupling a gap in r²SCAN+rVV10 is usually too narrow, so it needn't be nearer the real one than the gap without."], "caution": "Some of these results are doubtful; see the notes after them.", "structure": {"cell": {"a": 7.74, "b": 4.164, "c": 9.019, "beta": 104.52}, "sites": [["Cs", "2e", 0.1364, 0.25, 0.2365], ["U", "2e", 0.3897, 0.25, 0.8343], ["O", "2e", 0.1766, 0.25, 0.8875], ["O", "2e", 0.5502, 0.25, 0.0815], ["O", "2e", 0.5917, 0.25, 0.7677], ["Br", "2e", 0.7671, 0.25, 0.4187]], "relaxed_in": "r²SCAN+rVV10", "starting_structure": "a calculated one, made by putting other elements into a structure from the Materials Project or the Crystallography Open Database and relaxing it with the learned potential PET-OMat"}, "values": {"refractive_index_at_long_wavelengths": 1.88, "electronic_permittivity": 3.53, "refractive_index_at_589_nm": 1.93, "refractive_index_at_589_nm_by_polarisation": {"at 23° from a": 1.89, "at 38° from c": 1.91, "along b": 2.0}, "birefringence_at_long_wavelengths": 0.068, "birefringence_at_589_nm": 0.106, "abbe_number": 19, "onset_of_direct_absorption_at_1_per_μm_eV": 3.68, "onset_above_band_gap_eV": 0.07, "onset_of_direct_absorption_at_10_per_μm_eV": 3.9, "direct_absorption_at_589_nm_per_μm": 0, "efficiency_of_an_ideal_solar_cell_0.5_μm_thick_by_direct_absorption_percent": 0.6}, "ground_state": {"method": "r²SCAN+rVV10", "program": "dft", "energy_above_hull_meV_per_atom": 0, "magnetic_order": "none"}, "notes_on_the_results": {"notes": ["Every transition is moved up by 1.48 eV, which makes the least direct gap 3.61 eV, as in HSE06. That is also its band gap.", "The transition across r²SCAN+rVV10's least direct gap, at the zone-boundary point k = (0, 0, 0.5), is forbidden or nearly so: its Kane energy 2|p|²/m is under 0.01 eV. The first transition at that point whose mean Kane energy is 1 eV or more lies 0.36 eV higher.", "Some polarisation reaches 1 per μm at 3.67 eV, and at 5.05 eV all of them do, a spread of 1.39 eV. The first polarisation lies along b and the last at 17° from a, 90° apart.", "Up to 11 eV, the mean ε₂, smoothed by 0.1 eV, has 5 peaks, of which the lowest in energy and the most prominent are 3.0 at 4.1 eV, 2.0 at 4.8 eV, 1.3 at 6.8 eV and 3.8 at 8.5 eV.", "Spin–orbit coupling, which is left out, narrows the least direct gap by 0.53 eV, and may move the onsets by as much. A solar cell's efficiency could be far from this one.", "A uranyl group also absorbs light from about 2.5 eV (Skrodzki et al., 2018, Sci. Rep. 8, 11629), by an excitation within the group, which a band gap leaves out."]}, "run_times": {"this_property": ["HSE06 single point with band energies (12 atoms, 48 k-points, bands at 4 k-points): 1.9 min on 16 vCPUs (AMD EPYC).", "r²SCAN+rVV10 single point with independent-particle optics (12 atoms, 60 k-points, 30-point k-mesh for the optics, 125 bands, k·p interpolation between the k-points): 40 s on 4 vCPUs (AMD EPYC).", "r²SCAN+rVV10 single point with independent-particle optics (12 atoms, 60 k-points, 1 k-point for the optics, 45 empty bands): 23 s on 4 vCPUs (AMD EPYC).", "Together these used 34 vCPU-minutes."]}}